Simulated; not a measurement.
{"material": "amorphous P₀.₈Sc₀.₂O₂.₃ on InP", "family": "amorphous insulators on silicon, germanium and other cubic channels", "design": {"channel": "InP", "host": "P", "guest": "Sc", "share": 0.2, "nitrogen": 0}, "what": "one cell of amorphous P₀.₈Sc₀.₂O₂.₃", "formula": "Sc7O78P27", "method": "Quenched from the melt with the learned potential PET-MAD, which also gave the vibrations, and relaxed with its cell in r²SCAN (our DFT code). The gap with vibrations is from one snapshot, so its difference from the gap at rest is noisy. A gap is at Γ. It passes over one filled level for every 20 anions, and up to as many empty ones that are spread over fewer than ten atoms. The optical permittivity is from r²SCAN in VASP.", "check_against_measurements": {"summary": "This method failed its check, against internal photoemission from one group on 12 channels and photoemission from seven groups on silicon. Between channels, a change in the insulator's conduction edge over the channel's valence edge was 0.68 eV off (root mean square), where 0.5 was allowed and predicting no change gives 0.70. A change of insulator was 0.69 eV off for electrons, against 0.64, and 0.87 for holes, against 0.92. Without silica, both were about twice as far off as predicting no change. Against internal photoemission, the conduction edges of insulators other than silica lay 0.5 eV too low on silicon, on average, and 0.5 eV too high on germanium. Barriers for holes were 0.7 eV too high on average, and Al₂O₃'s and HfO₂'s on silicon 0.9 to 2.3 eV too high. Nine of the alloy channels weren't compared, SiGe among them. The channel's gap, which the barrier for electrons subtracts, is unchecked, as are the density, the permittivity and the bonds.", "properties": {}}, "caveats": ["By our own rule, a cell is partly crystallised if its cations' strongest Bragg peak is over half a perfect crystal's. Glassy ones have 0.15 to 0.4 of it, and some lie between.", "The hybrid's gaps of these glasses can miss those of real films by about 2 eV either way. Silica's is 9.9 eV against a measured 8.9 (Afanas'ev and Stesmans, 2000)."], "quench_ps": 13.8, "partly_crystallised": false, "density_g_cm3": 2.129, "optical_permittivity_zz": 2.152, "gap_ev": {"r2scan": 5.147, "hse06": 6.564, "dielectric_dependent_pbe0": 9.584, "dielectric_dependent_pbe0_with_vibrations": 9.143}, "cations": {"P": {"anions_around": 3.963, "median_bond_angstrom": 1.556}, "Sc": {"anions_around": 5.571, "median_bond_angstrom": 2.073}}, "largest_force_left_ev_angstrom": 0.024, "structure_from_learned_potential": {"lattice_angstrom": [[12.421, 0.0, 0.0], [0.0, 12.421, 0.0], [0.0, 0.0, 12.421]], "sites_fractional": [["O", 0.41, 0.2338, 0.6282], ["P", 0.9017, 0.0765, 0.9576], ["P", 0.1181, 0.2841, 0.653], ["P", 0.0095, 0.6223, 0.7511], ["P", 0.2721, 0.3254, 0.8323], ["O", 0.4254, 0.7363, 0.421], ["O", 0.7907, 0.995, 0.4264], ["O", 0.8022, 0.719, 0.9153], ["P", 0.3195, 0.1241, 0.9449], ["O", 0.387, 0.8958, 0.5283], ["O", 0.4037, 0.4649, 0.6409], ["O", 0.0981, 0.7104, 0.7204], ["P", 0.4697, 0.1742, 0.3078], ["O", 0.0506, 0.7872, 0.9172], ["O", 0.6009, 0.6512, 0.3863], ["O", 0.767, 0.9295, 0.1928], ["O", 0.2471, 0.9915, 0.6304], ["O", 0.1157, 0.6796, 0.5221], ["O", 0.4101, 0.1678, 0.0046], ["P", 0.6072, 0.0788, 0.7061], ["Sc", 0.5103, 0.3446, 0.7144], ["Sc", 0.1146, 0.0321, 0.5364], ["P", 0.8248, 0.9709, 0.7635], ["P", 0.3671, 0.475, 0.5272], ["O", 0.8461, 0.0753, 0.0703], ["O", 0.229, 0.3071, 0.7128], ["O", 0.5577, 0.888, 0.4263], ["O", 0.7008, 0.6714, 0.7402], ["O", 0.7924, 0.3368, 0.3989], ["P", 0.2384, 0.1058, 0.2991], ["O", 0.9032, 0.6946, 0.7354], ["P", 0.7984, 0.7313, 0.8], ["O", 0.9239, 0.99, 0.7046], ["O", 0.2563, 0.7849, 0.6332], ["O", 0.0257, 0.5078, 0.1425], ["O", 0.7752, 0.7122, 0.483], ["O", 0.4406, 0.6036, 0.2644], ["O", 0.114, 0.1683, 0.6158], ["O", 0.7438, 0.5243, 0.4032], ["O", 0.3639, 0.1035, 0.2831], ["P", 0.87, 0.3202, 0.9413], ["O", 0.5977, 0.1937, 0.7395], ["P", 0.4363, 0.9621, 0.8335], ["P", 0.6964, 0.6284, 0.4654], ["O", 0.7964, 0.5135, 0.6671], ["O", 0.9243, 0.4667, 0.4865], ["O", 0.2103, 0.415, 0.8837], ["O", 0.456, 0.1798, 0.441], ["Sc", 0.0971, 0.4706, 0.9915], ["P", 0.8644, 0.9901, 0.1705], ["O", 0.3692, 0.3593, 0.4701], ["O", 0.6072, 0.4853, 0.7418], ["O", 0.2401, 0.0466, 0.9924], ["O", 0.3918, 0.3407, 0.8261], ["O", 0.2602, 0.5251, 0.5057], ["P", 0.0184, 0.4542, 0.2483], ["O", 0.5553, 0.3353, 0.5459], ["O", 0.825, 0.9972, 0.8883], ["O", 0.0192, 0.5718, 0.8583], ["O", 0.2114, 0.0932, 0.4168], ["O", 0.5753, 0.0432, 0.5953], ["O", 0.8247, 0.2859, 0.5932], ["O", 0.204, 0.2246, 0.2606], ["O", 0.73, 0.0424, 0.7197], ["O", 0.8933, 0.1723, 0.4431], ["O", 0.8856, 0.08, 0.2675], ["O", 0.1143, 0.3612, 0.558], ["P", 0.1218, 0.2645, 0.1677], ["P", 0.4736, 0.6286, 0.3724], ["P", 0.686, 0.5557, 0.6858], ["O", 0.4703, 0.2804, 0.26], ["O", 0.9957, 0.0066, 0.4247], ["O", 0.0797, 0.8694, 0.5848], ["O", 0.5505, 0.0011, 0.7915], ["O", 0.0127, 0.0339, 0.9551], ["O", 0.6938, 0.1816, 0.4739], ["P", 0.8446, 0.4508, 0.3994], ["Sc", 0.901, 0.393, 0.6921], ["P", 0.8904, 0.0531, 0.3907], ["O", 0.6394, 0.5794, 0.5679], ["O", 0.4557, 0.541, 0.4623], ["O", 0.3927, 0.8922, 0.7317], ["O", 0.9843, 0.3615, 0.9633], ["O", 0.032, 0.3269, 0.2417], ["O", 0.3624, 0.0637, 0.8321], ["O", 0.8925, 0.4645, 0.2848], ["O", 0.778, 0.8512, 0.7563], ["O", 0.1537, 0.6359, 0.0192], ["O", 0.8343, 0.362, 0.8301], ["O", 0.0125, 0.5381, 0.6618], ["P", 0.7953, 0.2415, 0.486], ["P", 0.121, 0.7505, 0.0044], ["P", 0.3179, 0.8964, 0.6326], ["Sc", 0.0969, 0.5138, 0.5035], ["O", 0.164, 0.8324, 0.0813], ["O", 0.1718, 0.3494, 0.099], ["O", 0.0715, 0.1674, 0.1197], ["O", 0.0845, 0.497, 0.34], ["O", 0.2445, 0.2142, 0.8874], ["O", 0.1929, 0.0207, 0.2282], ["P", 0.4524, 0.2742, 0.5228], ["P", 0.4897, 0.8192, 0.4985], ["O", 0.5611, 0.0937, 0.3018], ["O", 0.7922, 0.3251, 0.0289], ["P", 0.1293, 0.7632, 0.607], ["O", 0.5332, 0.7674, 0.5944], ["Sc", 0.6312, 0.0318, 0.4338], ["Sc", 0.1157, 0.9976, 0.085], ["O", 0.9732, 0.9405, 0.1525], ["O", 0.4411, 0.8969, 0.9293], ["O", 0.8874, 0.1879, 0.9075], ["O", 0.0298, 0.3064, 0.7335]]}, "structure_after_r2scan": {"lattice_angstrom": [[12.662, -0.201, -0.068], [-0.201, 11.912, 0.396], [-0.068, 0.396, 12.424]], "sites_fractional": [["O", 0.4015, 0.2284, 0.628], ["P", 0.897, 0.0515, 0.9732], ["P", 0.1123, 0.2903, 0.6523], ["P", 0.9985, 0.6197, 0.7465], ["P", 0.2671, 0.3323, 0.823], ["O", 0.4296, 0.7496, 0.4119], ["O", 0.7982, 0.0033, 0.4494], ["O", 0.776, 0.6848, 0.8882], ["P", 0.3105, 0.1218, 0.9472], ["O", 0.3926, 0.891, 0.5392], ["O", 0.3951, 0.4703, 0.6175], ["O", 0.0951, 0.7081, 0.7298], ["P", 0.4833, 0.1695, 0.3183], ["O", 0.0216, 0.7779, 0.9262], ["O", 0.5973, 0.6642, 0.357], ["O", 0.7881, 0.8861, 0.232], ["O", 0.2634, 0.0034, 0.6307], ["O", 0.1322, 0.6883, 0.5332], ["O", 0.3889, 0.1731, 0.0164], ["P", 0.6088, 0.0873, 0.7248], ["Sc", 0.4987, 0.3535, 0.7051], ["Sc", 0.1277, 0.0405, 0.5361], ["P", 0.8226, 0.9762, 0.7717], ["P", 0.3612, 0.477, 0.5023], ["O", 0.8409, 0.0349, 0.0841], ["O", 0.2243, 0.3216, 0.7029], ["O", 0.5753, 0.8738, 0.474], ["O", 0.7062, 0.6794, 0.6919], ["O", 0.7789, 0.3678, 0.4193], ["P", 0.2553, 0.1014, 0.2971], ["O", 0.9017, 0.7018, 0.7253], ["P", 0.7898, 0.7246, 0.7772], ["O", 0.9185, 0.0091, 0.7138], ["O", 0.2585, 0.79, 0.6584], ["O", 0.0244, 0.5061, 0.1285], ["O", 0.7666, 0.7413, 0.4532], ["O", 0.4294, 0.6409, 0.2424], ["O", 0.1133, 0.1711, 0.6185], ["O", 0.7573, 0.5597, 0.3542], ["O", 0.3776, 0.1033, 0.2804], ["P", 0.8699, 0.3043, 0.959], ["O", 0.5946, 0.2076, 0.7446], ["P", 0.4386, 0.9613, 0.8494], ["P", 0.6991, 0.6468, 0.4277], ["O", 0.7918, 0.5019, 0.6579], ["O", 0.924, 0.5121, 0.4634], ["O", 0.2055, 0.42, 0.8728], ["O", 0.4535, 0.1706, 0.4472], ["Sc", 0.0951, 0.4637, 0.9812], ["P", 0.8732, 0.9637, 0.1965], ["O", 0.3637, 0.3534, 0.4579], ["O", 0.5998, 0.4934, 0.7121], ["O", 0.231, 0.0341, 0.9883], ["O", 0.3844, 0.3513, 0.8178], ["O", 0.2572, 0.5259, 0.473], ["P", 0.021, 0.4527, 0.2392], ["O", 0.5461, 0.337, 0.5404], ["O", 0.8276, 0.9708, 0.8993], ["O", 0.998, 0.5569, 0.8533], ["O", 0.2286, 0.0887, 0.4152], ["O", 0.5786, 0.0422, 0.6187], ["O", 0.8499, 0.2846, 0.5957], ["O", 0.2192, 0.2239, 0.2538], ["O", 0.7302, 0.0596, 0.7457], ["O", 0.8842, 0.198, 0.4211], ["O", 0.8824, 0.0721, 0.2728], ["O", 0.0993, 0.3708, 0.5533], ["P", 0.1298, 0.2623, 0.1679], ["P", 0.4703, 0.6469, 0.3503], ["P", 0.6872, 0.5554, 0.6534], ["O", 0.4995, 0.2814, 0.2677], ["O", 0.9986, 0.0335, 0.4365], ["O", 0.0884, 0.878, 0.5942], ["O", 0.5537, 0.0079, 0.8179], ["O", 0.0081, 0.0181, 0.9733], ["O", 0.6992, 0.189, 0.4948], ["P", 0.8463, 0.4752, 0.3827], ["Sc", 0.8981, 0.3888, 0.7133], ["P", 0.8911, 0.0667, 0.3984], ["O", 0.6551, 0.5717, 0.5288], ["O", 0.4523, 0.5418, 0.4321], ["O", 0.4047, 0.8996, 0.7401], ["O", 0.9862, 0.3421, 0.9676], ["O", 0.0463, 0.3223, 0.2426], ["O", 0.3675, 0.066, 0.8434], ["O", 0.8969, 0.4479, 0.2741], ["O", 0.7736, 0.8557, 0.7478], ["O", 0.1571, 0.6313, 0.9941], ["O", 0.8272, 0.353, 0.8493], ["O", 0.0028, 0.5402, 0.6565], ["P", 0.7999, 0.255, 0.492], ["P", 0.1078, 0.7426, 0.9986], ["P", 0.3279, 0.903, 0.643], ["Sc", 0.0941, 0.5273, 0.4901], ["O", 0.1524, 0.819, 0.0788], ["O", 0.1756, 0.3516, 0.0913], ["O", 0.0776, 0.1594, 0.1282], ["O", 0.083, 0.5062, 0.3266], ["O", 0.2395, 0.2116, 0.8775], ["O", 0.2099, 0.0109, 0.2319], ["P", 0.4454, 0.2704, 0.521], ["P", 0.484, 0.8016, 0.5164], ["O", 0.5679, 0.0818, 0.3258], ["O", 0.805, 0.306, 0.0547], ["P", 0.138, 0.7682, 0.6203], ["O", 0.4955, 0.7188, 0.6069], ["Sc", 0.6408, 0.0292, 0.4634], ["Sc", 0.1171, 0.9892, 0.0985], ["O", 0.9849, 0.9288, 0.1836], ["O", 0.4361, 0.8839, 0.9433], ["O", 0.8762, 0.1692, 0.9239], ["O", 0.031, 0.3048, 0.7376]]}, "run_times": ["r²SCAN and HSE06 on the channel's crystal in our DFT code (8 atoms): 28 s on 16 vCPUs (AMD EPYC).", "melt, quench and vibrations of the glass with PET-MAD, 6 runs (112 atoms): 2,142 to 3,061 s each on 4 vCPUs (AMD EPYC).", "r²SCAN relaxation of the glass in our DFT code, 5 runs (112 atoms): 196 to 743 s each on 16 vCPUs (AMD EPYC, Intel Xeon).", "levels of the glass in our DFT code, once with HSE06 and twice with dielectric-dependent PBE0, 5 runs (112 atoms): 290 to 446 s each on 16 vCPUs (AMD EPYC, Intel Xeon).", "r²SCAN relaxation of the glass in our DFT code, with no result: 1,686 s on 16 vCPUs (Intel Xeon).", "melt and quench of the insulator on the channel with PET-MAD, 10 runs (252 atoms): 598 to 1,652 s each on 16 vCPUs (AMD EPYC, Intel Xeon).", "r²SCAN relaxation of the stack in our DFT code, 10 runs (252 atoms): 284 to 575 s each on 16 vCPUs (AMD EPYC, Intel Xeon)."]}